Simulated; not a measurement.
{"formula": "BiZnO3", "space_group": "R3", "property": "self-trapping of a carrier as a small polaron", "of": {"carrier": "hole"}, "method": {"name": "r²SCAN supercell at one k-point, searched from several distortions in PBEsol, with the carrier's self-interaction avoided by taking its energy from an orbital of the distorted, neutral cell and its forces from a run with a twentieth of it, and corrected for the cell's size", "program": "VASP 6.6.1, with our DFT code for the permittivities, and pydefect 0.10.1 for the correction", "known_error": "In 34 cases in oxides and halides, of which only three were free holes, it agreed with measurement on whether a carrier traps itself."}, "notes": ["The values leave out spin–orbit coupling.", "The remaining notes are on the crystal's structure and ground state.", "The gap of an oxide of Zn, Cd, In or tetravalent Sn in r²SCAN is often half the real one."], "caution": "The crystal's structure or ground state is in some doubt; see the notes after the results.", "structure": {"cell": {"a": 5.568, "c": 14.167}, "sites": [["Bi", "3a", 0, 0, 0], ["Bi", "3a", 0, 0, 0.2759], ["Zn", "3a", 0, 0, 0.4895], ["Zn", "3a", 0, 0, 0.771], ["O", "9b", 0.0138, 0.3126, 0.8756], ["O", "9b", 0.0292, 0.6181, 0.0458]], "relaxed_in": "r²SCAN", "starting_structure": "a calculated one from the Alexandria database"}, "values": {"trapping_energy_eV": null}, "ground_state": {"method": "r²SCAN", "program": "our DFT code", "energy_above_hull_meV_per_atom": 116, "magnetic_order": "none"}, "notes_on_the_results": {"notes": ["The supercell has 60 atoms, and its images lie 9.7 Å apart. In that cell, at one mean-value k-point, away from Γ, VASP relaxed six starting distortions with PBEsol, in which none gave a state that counts as trapped, and then the likeliest of them with r²SCAN. In r²SCAN, at that k-point, the undistorted cell's highest filled orbital is 77% on O and 18% on Bi, counting only what lies within spheres about the atoms. The hole's level is the energy of the highest filled orbital of the distorted, neutral cell.", "Self-trapping energy: not settled, since the distortion binds the hole, but it spreads too far for this cell to show by how much.", "In the lowest structure in r²SCAN where the hole hasn't spread right through the cell, it gains 0.06 eV over a free one at the valence-band top. That is only for information, and lacks the correction for the cell's size, which would probably raise it.", "The remaining notes are on the crystal's structure and ground state.", "Another structure of this formula, one from the Materials Project in space group P2_1/c, lies 21 meV per atom below the crystal."]}, "run_times": {"this_property": ["Our DFT code, r²SCAN single point (10 atoms, 4×4×4 k-mesh): 6 s on 4 vCPUs (Intel Xeon 6975P-C).", "Our DFT code, r²SCAN DFPT Γ-point phonons, permittivity and Born charges with their ground state (10 atoms, 6×6×6 k-mesh, further k-points of its own for the field's response): 31 s on 16 vCPUs (AMD EPYC).", "pydefect, finite-size charge corrections: 2 s on 4 vCPUs (AMD EPYC)."]}}